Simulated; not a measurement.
{"formula": "Sr2SnO4", "space_group": "I4/mmm", "property": "surface energy and band edges", "of": {"face": "(1 0 1)", "termination": "half a plane of O, with Sr at 0.57 Å beneath it as cut"}, "method": {"name": "r²SCAN on a slab", "program": "dft"}, "notes": ["The cut leaves half of one plane on each side, and a face that ends in a whole plane can have very different values.", "The cut breaks 29.7 Sr–O (2.74 to 2.88 Å) and 3.7 Sn–O (2.03 Å) bonds per nm², for the two new faces together.", "The slab is bare and stoichiometric. A learned potential (PET-OMat) chose its cut and starting positions, from which r²SCAN relaxed it, with its middle held.", "The values leave out spin–orbit coupling.", "The remaining notes are on the crystal's structure and ground state.", "The gap in r²SCAN is typically 20 to 30% too narrow, by our tests."], "caution": "Some of these results are doubtful; see the notes after them.", "values": {"surface_energy_J_per_m2": null, "ionisation_energy_eV": null, "electron_affinity_eV": null}, "structure": {"cell": {"a": 4.057, "c": 12.622}, "sites": [["Sr", "4e", 0, 0, 0.3537], ["Sn", "2a", 0, 0, 0], ["O", "4c", 0, 0.5, 0], ["O", "4e", 0, 0, 0.1633]], "relaxed_in": "r²SCAN", "starting_structure": "a calculated one from the Materials Project", "slab": {"atoms": 84, "thickness_A": 23.2, "surface_cell": {"a": 6.93, "b": 8.11, "gamma": 73.0}}}, "ground_state": {"method": "r²SCAN", "program": "dft", "energy_above_hull_meV_per_atom": 6, "magnetic_order": "none"}, "notes_on_the_results": {"notes": ["More than 3.5 Å below the face, neighbouring atoms move 0.5 Å against each other as the slab relaxes, so it may no longer be a piece of this crystal. So its figures are unreliable, and none is given as a value.", "The remaining notes are on the crystal's structure and ground state.", "The crystal lies 6 meV per atom above another structure of this formula, one from the Materials Project in space group P4_2/ncm."], "on_the_method": {"known_error": "None applies, since it gives no value."}}, "run_times": {"this_property": ["The learned potential PET-OMat, first guess at the structure, which DFT may not use (7 atoms): 7 s on 4 vCPUs (Intel Xeon).", "The learned potential PET-OMat, screening and relaxations of candidate slabs, 3 runs (at most 128 atoms): from 49 s (1 face) to 6.5 min (13 faces) on 16 vCPUs (AMD EPYC), summing to 8.5 min.", "r²SCAN relaxation in a fixed cell, 2 runs (16 k-points, cell with vacuum, 4 steps): 11 s (14 atoms) and 18 s (21 atoms) on 4 vCPUs (AMD EPYC).", "r²SCAN relaxation in a fixed cell, 4 runs (cell with vacuum): from 21 s (28 atoms, 9 k-points, 6 steps) to 51 s (84 atoms, 6 k-points, 7 steps) on 16 vCPUs (AMD EPYC), summing to 2.2 min.", "r²SCAN single point, 8 runs: from 6 s (7 atoms, 100 k-points) to 42 s (28 atoms, 16 k-points, cell with vacuum) on 4 vCPUs (AMD EPYC), summing to 2.0 min.", "r²SCAN single point, 3 runs (cell with vacuum): from 19 s (56 atoms, 9 k-points) to 39 s (84 atoms, 9 k-points) on 16 vCPUs (AMD EPYC), summing to 80 s.", "r²SCAN single point with band energies, 3 runs (cell with vacuum): from 13 s (21 atoms, 25 k-points, bands at 23 k-points) to 95 s (84 atoms, 9 k-points, bands at 20 k-points) on 16 vCPUs (AMD EPYC), summing to 3.0 min.", "r²SCAN single point with band energies (7 atoms, 75 k-points, bands at 1 k-point): 5 s on 4 vCPUs (AMD EPYC).", "HSE06 single point with band energies (7 atoms, 75 k-points, bands at 2 k-points): 10 s on 16 vCPUs (AMD EPYC).", "HSE06 single point, 2 runs (9 k-points, cell with vacuum): 16 s (14 atoms) and 3.1 min (28 atoms) on 16 vCPUs (AMD EPYC).", "Together these used 5.1 vCPU-hours.", "These runs were for 3 cuts of its faces together."]}}